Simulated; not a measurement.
{"formula": "C7H10N2O6", "space_group": "P2_1", "property": "refractive index and optical absorption", "method": {"name": "r²SCAN+rVV10 by independent particles, moved to HSE06's gap, without excitons, local fields, phonons or spin–orbit coupling", "program": "dft", "known_error": "In our tests on three crystals of molecules or rare-gas atoms the refractive index was 6 to 9% too high, partly because their relaxed cells are denser than the measured ones."}, "notes": ["Local fields, which are strong in a molecule or a molecular ion, would lower the index most along its bonds, and can halve the birefringence, though they hardly changed a carbonate's.", "The onsets rest on HSE06's gap, which is too narrow in such crystals, and leave out excitons, which lower a real edge and so take back much of that error, or reverse it. In our two tests, that gap lay 0.3 and 0.4 eV above the measured edge of absorption.", "The remaining notes are on the crystal's structure and ground state.", "In a crystal of molecules, the gap in r²SCAN+rVV10 was typically 35 to 45% narrower than by G₀W₀ in our tests."], "structure": {"cell": {"a": 7.554, "b": 6.656, "c": 8.882, "beta": 102.47}, "sites": [["C", "2a", 0.0229, 0, 0.2094], ["C", "2a", 0.0697, 0.3015, 0.7632], ["C", "2a", 0.2009, 0.9551, 0.161], ["C", "2a", 0.2492, 0.3492, 0.7209], ["C", "2a", 0.317, 0.8628, 0.673], ["C", "2a", 0.4108, 0.4808, 0.33], ["C", "2a", 0.4319, 0.4846, 0.1818], ["H", "2a", 0.0201, 0.1749, 0.561], ["H", "2a", 0.0644, 0.5794, 0.887], ["H", "2a", 0.0962, 0.2169, 0.8719], ["H", "2a", 0.1744, 0.1603, 0.3711], ["H", "2a", 0.1811, 0.8044, 0.6376], ["H", "2a", 0.2976, 0.5247, 0.378], ["H", "2a", 0.3374, 0.8947, 0.9111], ["H", "2a", 0.3427, 0.5346, 0.0776], ["H", "2a", 0.4019, 0.8962, 0.4649], ["H", "2a", 0.489, 0.4585, 0.7951], ["O", "2a", 0.0485, 0.1184, 0.3445], ["O", "2a", 0.0419, 0.6894, 0.3541], ["O", "2a", 0.1913, 0.881, 0.0307], ["O", "2a", 0.2744, 0.3149, 0.5921], ["O", "2a", 0.3451, -0.0008, 0.2585], ["O", "2a", 0.3688, 0.4312, 0.8327], ["N", "2a", 0.3981, 0.9104, 0.817], ["N", "2a", 0.4319, 0.9028, 0.5827]], "relaxed_in": "r²SCAN+rVV10", "starting_structure": "a measured one from the Crystallography Open Database"}, "values": {"refractive_index_at_long_wavelengths": 1.63, "electronic_permittivity": 2.64, "refractive_index_at_589_nm": 1.65, "refractive_index_at_589_nm_by_polarisation": {"along b": 1.52, "perpendicular to the bc plane": 1.68, "along c": 1.73}, "birefringence_at_long_wavelengths": 0.204, "birefringence_at_589_nm": 0.216, "abbe_number": 47, "onset_of_direct_absorption_at_1_per_μm_eV": 6.12, "onset_above_band_gap_eV": 0.08, "onset_of_direct_absorption_at_10_per_μm_eV": 6.19, "direct_absorption_at_589_nm_per_μm": 0, "efficiency_of_an_ideal_solar_cell_0.5_μm_thick_by_direct_absorption_percent": 0.0}, "ground_state": {"method": "r²SCAN+rVV10", "program": "dft", "energy_above_hull_meV_per_atom": 189, "magnetic_order": "none"}, "notes_on_the_results": {"notes": ["Every transition is moved up by 1.02 eV, which makes the least direct gap 6.04 eV, as in HSE06. That is also its band gap.", "The transition across r²SCAN+rVV10's least direct gap, at Γ, is forbidden or nearly so: its Kane energy 2|p|²/m is under 0.01 eV. The first transition at that point whose mean Kane energy is 1 eV or more lies 0.34 eV higher.", "Some polarisation reaches 1 per μm at 6.10 eV, and at 6.19 eV all of them do, a spread of 0.08 eV. The first polarisation lies at 27° from a and the last along c, 78° apart.", "Up to 13 eV, the mean ε₂, smoothed by 0.1 eV, has 6 peaks, of which the lowest in energy and the most prominent are 2.6 at 6.3 eV, 2.2 at 7.4 eV, 2.7 at 8.4 eV and 1.7 at 10.3 eV."]}, "run_times": {"this_property": ["HSE06 single point with band energies (50 atoms, 18 k-points, bands at 6 k-points): 53 s on 16 vCPUs (Intel Xeon).", "r²SCAN+rVV10 single point with independent-particle optics (50 atoms, 48 k-points, 24-point k-mesh for the optics, 196 bands, k·p interpolation between the k-points): 63 s on 16 vCPUs (Intel Xeon).", "r²SCAN+rVV10 single point with independent-particle optics (50 atoms, 48 k-points, 1 k-point for the optics, 78 empty bands): 35 s on 16 vCPUs (Intel Xeon).", "Together these used 40 vCPU-minutes."]}}